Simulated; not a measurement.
{"formula": "Sr7CaIr2O12", "space_group": "R32", "property": "orbital make-up of the electronic states", "method": {"name": "r²SCAN, with Löwdin's projections of the states", "program": "our DFT code", "known_error": "In our tests on 61 crystals, our DFT code and VASP agreed within 0.05 eV on a centre and 1 point on a share nine times in ten, but another choice of orbitals often changes a share by 10 to 60% of itself, and typically moves a centre by 0.1 eV, or by 0.3 for an early metal's d and 0.7 for a metal's p."}, "notes": ["Our DFT code projects the states on free atoms' orbitals, made orthogonal by Löwdin's method, and our own script averages over energy, so counts and shares are approximate.", "A shell's centre is the mean energy of the middle 80% of its filled states, over all its element's atoms, and its marks are the means around their 10% and 90% points. Its count includes its share of the bonds, so a formally empty shell has one too.", "What a shell has below the lowest energy that is counted, as in the 2s bands of N, O and F, is left out, so its count can be short.", "Energies are from the valence-band top, and states are counted down to −12 eV. A shell may have gaps between its marks, so its centre is a mean and needn't be a level. Weight in a distant band can pull a mark far out, and the centre too.", "The shares of the highest filled and the lowest empty state are means over any states that are degenerate with them. Those within 0.3 eV can differ, since a flatter band nearby can outweigh that state.", "The rest of the states lies in shells that aren't named, such as most elements' outer s, or in no orbital, as between the atoms. Most metals' empty p shells aren't projected on, so their neighbours' counts and shares take in part of that weight.", "The empty d shells of Sr and Ca are projected on for the shares, and not for the counts.", "The d shells of Sr and Ca are wide enough to take in part of the neighbours' states, so their weight in the filled states can be too high.", "These states are calculated without spin–orbit coupling, which would split Ir 5d, and could mix or swap the make-up of the band edges.", "The remaining notes are on the crystal's structure and ground state.", "The ground state's two gaps alone don't show whether spin–orbit coupling has inverted the bands.", "The magnetic orders were compared without spin–orbit coupling, which is strong on Ir, and can change which is lowest.", "r²SCAN can choose the wrong magnetic order, or give one to a crystal that really has none."], "caution": "The crystal's structure or ground state is in some doubt; see the notes after the results.", "values": {"filled_shells": {"Ir 5d": {"electrons_per_atom": 6.8, "centre_eV": -3.57, "lower_mark_eV": -5.8, "upper_mark_eV": -0.3}, "O 2p": {"electrons_per_atom": 5.2, "centre_eV": -3.34, "lower_mark_eV": -5.5, "upper_mark_eV": -1.7}}, "shares_within_0.3_eV_of_the_valence_band_top_percent": {"Ir 5d": 54, "O 2p": 39, "Sr 4d": 4, "the rest": 2}, "shares_within_0.3_eV_of_the_conduction_band_bottom_percent": {"Ir 5d": 59, "O 2p": 34, "Sr 4d": 4, "Ca 3d": 1, "the rest": 2}, "shares_of_the_highest_filled_state_percent": {"Ir 5d": 53, "O 2p": 43, "Sr 4d": 1, "the rest": 2}, "shares_of_the_lowest_empty_state_percent": {"Ir 5d": 60, "O 2p": 30, "Sr 4d": 7, "the rest": 2}, "other_spins_edge_below_the_valence_band_top_eV": 0.18, "other_spins_edge_above_the_conduction_band_bottom_eV": 2.68, "top_and_bottom_have_opposite_spins": false}, "structure": {"cell": {"a": 9.754, "c": 11.656}, "sites": [["Sr", "3a", 0, 0, 0], ["Sr", "9d", 0.3655, 0, 0], ["Sr", "9e", 0.6366, 0, 0.5], ["Ca", "3b", 0, 0, 0.5], ["Ir", "6c", 0, 0, 0.2536], ["O", "18f", 0.0251, 0.8442, 0.6434], ["O", "18f", 0.0255, 0.1833, 0.152]], "relaxed_in": "r²SCAN", "starting_structure": "a calculated one from the Materials Project"}, "ground_state": {"method": "r²SCAN", "program": "our DFT code", "energy_above_hull_meV_per_atom": 2, "magnetic_order": "ferromagnetic"}, "notes_on_the_results": {"notes": ["The remaining notes are on the crystal's structure and ground state.", "A distortion to a lower symmetry strains the crystal by up to 0.8% and shifts atoms by up to 0.04 Å, which is averaged out in the structure that is given.", "Without a U, the gap in r²SCAN of a compound with moments on an open d shell can be several times too narrow."]}, "run_times": {"this_property": ["Our DFT code, r²SCAN single point with density of states, 2 runs (22 atoms, 5×5×5 k-mesh, 8×8×8 k-mesh for the density of states, spin-polarised): 3.1 to 4.2 min each on 16 vCPUs (AMD EPYC).", "Of these, the runs added for the analysis of the shells (methods run: r²SCAN) used 50 vCPU-minutes.", "Of these, the runs added for the analysis of the band edges (methods run: r²SCAN) used 67 vCPU-minutes.", "A calculation may also rest on runs that weren't added for it."]}}